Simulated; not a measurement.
{"formula": "ThB12", "space_group": "Fm-3m", "property": "optical response and colour of a metal", "method": {"name": "r²SCAN", "program": "dft", "known_error": "In our tests on 21 metals, its reflectance near 633 nm missed the measured one by 4 percentage points in the median, but by 19 to 28 in copper, TiN and AuAl₂, and in an earlier test by 38 in VN."}, "notes": ["The spectrum is that of independent particles, without local fields or spin–orbit coupling. The free electrons' damping isn't calculated, but taken as 0.1 eV. The transitions between bands are smeared by 0.1 eV, and their lifetimes, which would smooth peaks and dips, are left out.", "A reflectance is a flat surface's at normal incidence, and the colour is that of its mirror reflection in daylight. They and ε are means over polarisations. The film is free-standing and has that mean ε, and the sunlight is AM1.5G. The sphere is far smaller than the wavelength, and a value for a range is a mean over photon energy. The dip is the lowest clear local minimum from 390 to 750 nm, and its place is only rough.", "The lowest plasmon is taken as the first energy at which ε₁ rises through zero with an ε₂ under 2, or under 5 if that zero is sharp. The strongest peak of energy loss can lie far higher."], "structure": {"cell": {"a": 7.599}, "sites": [["Th", "4a", 0, 0, 0], ["B", "48i", 0.5, 0.1687, 0.1687]], "relaxed_in": "r²SCAN", "starting_structure": "a calculated one from the Materials Project"}, "values": {"unscreened_plasma_energy_of_free_electrons_eV": 5.83, "lowest_plasmon_eV": 1.63, "interband_onset_eV": null, "width_of_clear_window_above_plasmon_eV": 0.0, "reflectance_percent": {"450 nm": 40, "550 nm": 47, "633 nm": 29, "650 nm": 26}, "permittivity_at_633_nm": {"ε1": 9.0, "ε2": 4.6}, "dip_in_reflectance": {"wavelength_nm": 720, "reflectance_percent": 17}, "interband_ε2": {"0.5 eV": 8.3, "0.75 eV": 7.0, "1 eV": 8.1, "1.25 eV": 6.5, "1.5 eV": 3.2, "2 eV": 4.9, "3 eV": 8.0, "5 eV": 5.9}, "colour_CIELAB": {"L*": 72, "a*": -18, "b*": 3, "C*": 18}, "sunlight_absorbed_by_an_opaque_piece_percent": 48, "daylight_through_a_10_nm_film_percent": 31, "absorption_of_a_small_sphere_in_water_um2_per_um3": {"400 to 700 nm": 15, "700 to 1350 nm": 15}, "mean_interband_ε2_from_800_to_2500_nm": 6.6}, "ground_state": {"method": "r²SCAN", "program": "dft", "energy_above_hull_meV_per_atom": 27, "magnetic_order": "none"}, "notes_on_the_results": {"notes": ["With the transitions between bands, the lowest plasmon lies at 1.63 eV, where the mean ε₁ rises through zero and ε₂, with the free electrons' part, is 3.3. With such a loss a zero counts only if its width is under a fifth of its energy, and this one's width is 0.22 eV, which depends on the assumed damping.", "Up to 8 eV, the mean ε₂ of the transitions between bands has local peaks of 20 at 2.4 eV, 13 at 4.2 eV and 9.3 at 6.6 eV. It is already over 1 at 0.3 eV, the lowest energy that is looked at, so no onset is given. It is over 1 at the plasmon, so no clear window, in which it would stay under 1, opens there.", "Between 0.5 and 5 eV, a small sphere of it in water absorbs with its most prominent peak at 1.54 eV, where its cross-section for each volume is 41 μm² per μm³ and ε is −2.8 + 3.8i. The sphere's plasmon needs ε₁ near −3.5 and a small ε₂."]}, "run_times": {"this_property": ["r²SCAN single point with independent-particle optics (13 atoms, 8×8×8 k-mesh, 52 empty bands): 2.5 min on 4 vCPUs (AMD EPYC)."]}}